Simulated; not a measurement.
{"formula": "CoPt2", "space_group": "I4/mmm", "property": "Bader charges", "method": {"name": "r²SCAN, with Bader's analysis of the density", "program": "our DFT code", "known_error": "In our tests on over 100 crystals, our DFT code's and VASP's mean charges of an element differed by 0.01 e in the median, and by about 0.3 e at most, in perchlorates, where our DFT code's match a calculation with all the electrons."}, "notes": ["A Bader charge is not an oxidation state: in a salt it's usually smaller, and in an alloy it also counts how the atoms share the space.", "Our own script averages the atoms' charges, and gives any maximum of the density on a bond between two like atoms of a non-metal or metalloid to those atoms.", "Electrons between the atoms, as in an electride, count as an atom's unless the density has a maximum there.", "The values leave out spin–orbit coupling.", "The remaining notes are on the crystal's structure and ground state.", "r²SCAN can give a metal moments that are too large, or that the real one lacks, and can choose the wrong order."], "caution": "The crystal's structure or ground state is in some doubt; see the notes after the results.", "structure": {"cell": {"a": 2.715, "c": 11.409}, "sites": [["Co", "2a", 0, 0, 0], ["Pt", "4e", 0, 0, 0.3427]], "relaxed_in": "r²SCAN", "starting_structure": "a calculated one from the Alexandria database"}, "values": {"mean_charges_e": {"Co": 0.65, "Pt": -0.33}, "mean_basin_volumes_Å3": {"Co": 9.7, "Pt": 16.2}}, "ground_state": {"method": "r²SCAN", "program": "our DFT code", "energy_above_hull_meV_per_atom": 0, "magnetic_order": "ferromagnetic"}, "notes_on_the_results": {"notes": ["The remaining notes are on the crystal's structure and ground state.", "The crystal's relaxation moved far from the starting structure.", "The crystal's relaxation began in space group C2/m with 6 atoms in the primitive cell, and ended within 0.03 Å of the higher symmetry of space group I4/mmm."]}, "run_times": {"this_property": ["Our DFT code, r²SCAN single point with Bader charges (6 atoms, 972 k-points, spin-polarised): 38 s on 16 vCPUs (AMD EPYC)."]}}